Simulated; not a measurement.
{"series": "Binding of HO₂⁻, to give Sc(III) with n × peroxide, at a net charge of +3 − n", "what_changes": "the number of ligands, n", "about": "These values are gathered from the members' own records, and the series may have further members that aren't given here. A pair of members is compared in the methods that have both. The methods disagree on it if two put it in opposite orders, each by more than any stated margin, and it's otherwise too close to tell if one is within that margin. Signs are counted likewise. A percentage is null where the mean size is within the margin. Agreement between methods doesn't show that they're right.", "quantities": [{"quantity": "log₁₀ K of binding, with 12 outer waters", "methods_and_checks": ["Single points in def2-TZVPD and SMD water, with any CCSD(T) in a local approximation (DLPNO) and near its basis limit, on B3LYP-D4's structures and vibrations of the lowest forms that a learned potential proposed, at 25 °C. Any CCSD(T) has ωB97M-V's outer waters. All methods share their arrangements, which scatter by about 6 kJ/mol a solute, so small differences between members may be chance. Against 553 binding constants that were measured, or follow from measured constants, ωB97M-V's values with 12 outer waters were 2.5 powers of ten off on average (50% of their mean size), with a mean error of +1.8. The other methods' average misses were: PBE0-D3(BJ) 3.3, r²SCAN-D4 2.9, CCSD(T) 2.5 (on 131). Between like-charged cases that differ only in the ion or the ligand, the 2741 changes were off by 67% of their measured mean size, and 92% of the 1754 of a power of ten or more had the right sign. Within one oxidation state, the 2708 changes were off by 67% of their measured mean size, and 92% of the 1736 of a power of ten or more had the right sign. The check of ωB97M-V, whose marks were 2 powers of ten, 50% and 85%, was missed."], "members": [{"member": "n = 1", "note": "[Sc(H₂O)₇]³⁺ + HO₂⁻ ⇌ [Sc(HO₂)(H₂O)₅]²⁺ + 2 H₂O.", "ωB97M-V": 9.1, "PBE0-D3(BJ)": 10.8, "r²SCAN-D4": 9.9, "CCSD(T)": 10.7}, {"member": "n = 2", "note": "[Sc(HO₂)(H₂O)₅]²⁺ + HO₂⁻ ⇌ [Sc(HO₂)₂(H₂O)₄]⁺ + H₂O.", "ωB97M-V": 7.2, "PBE0-D3(BJ)": 6.1, "r²SCAN-D4": 7.1, "CCSD(T)": 8.1}, {"member": "n = 3", "note": "[Sc(HO₂)₂(H₂O)₄]⁺ + HO₂⁻ ⇌ [Sc(HO₂)₃(H₂O)₃] + H₂O.", "ωB97M-V": 3.2, "PBE0-D3(BJ)": 2.9, "r²SCAN-D4": 2.4, "CCSD(T)": 3.8}], "agreement": {"margin": 0.5, "all methods": {"on_each_member's_sign": {"agree": 3, "disagree": 0}, "on_each_pair's_order": {"agree": 3, "disagree": 0}}, "PBE0-D3(BJ) against ωB97M-V": {"on_each_member's_sign": {"agree": 3, "disagree": 0}, "on_each_pair's_order": {"agree": 3, "disagree": 0}, "mean_difference": 0.1, "mean_absolute_difference_as_percent_of_the_mean_size": 15.9, "mean_absolute_difference_in_changes_between_members_as_percent_of_their_mean_size": 47.5}, "r²SCAN-D4 against ωB97M-V": {"on_each_member's_sign": {"agree": 3, "disagree": 0}, "on_each_pair's_order": {"agree": 3, "disagree": 0}, "mean_difference": -0.0333, "mean_absolute_difference_as_percent_of_the_mean_size": 8.7, "mean_absolute_difference_in_changes_between_members_as_percent_of_their_mean_size": 27.1}, "CCSD(T) against ωB97M-V": {"on_each_member's_sign": {"agree": 3, "disagree": 0}, "on_each_pair's_order": {"agree": 3, "disagree": 0}, "mean_difference": 1.03, "mean_absolute_difference_as_percent_of_the_mean_size": 15.9, "mean_absolute_difference_in_changes_between_members_as_percent_of_their_mean_size": 16.9}}}, {"quantity": "log₁₀ K of binding, with no outer waters", "methods_and_checks": ["Single points in def2-TZVPD and SMD water, with any CCSD(T) in a local approximation (DLPNO) and near its basis limit, on B3LYP-D4's structures and vibrations of the lowest forms that a learned potential proposed, at 25 °C. Each species' form was chosen by ωB97M-V, allowing for outer waters, and so needn't be its lowest without them, or in another method. Against 553 binding constants that were measured, or follow from measured constants, ωB97M-V's values with no outer waters were 9.3 powers of ten off on average (185% of their mean size), with a mean error of +9.3. The other methods' average misses were: PBE0-D3(BJ) 10.0, r²SCAN-D4 10.1, LC-ωPBE-D3(BJ) 10.4, CCSD(T) 9.1 (on 188). Between like-charged cases that differ only in the ion or the ligand, the 2741 changes were off by 121% of their measured mean size, and 93% of the 1754 of a power of ten or more had the right sign. Within one oxidation state, the 2708 changes were off by 120% of their measured mean size, and 93% of the 1736 of a power of ten or more had the right sign. The check of ωB97M-V, whose marks were 2 powers of ten, 50% and 85%, was missed."], "members": [{"member": "n = 1", "note": "[Sc(H₂O)₇]³⁺ + HO₂⁻ ⇌ [Sc(HO₂)(H₂O)₅]²⁺ + 2 H₂O.", "ωB97M-V": 23.3, "PBE0-D3(BJ)": 24.6, "r²SCAN-D4": 25.4, "LC-ωPBE-D3(BJ)": 24.0, "CCSD(T)": 24.9}, {"member": "n = 2", "note": "[Sc(HO₂)(H₂O)₅]²⁺ + HO₂⁻ ⇌ [Sc(HO₂)₂(H₂O)₄]⁺ + H₂O.", "ωB97M-V": 14.9, "PBE0-D3(BJ)": 14.9, "r²SCAN-D4": 17.0, "LC-ωPBE-D3(BJ)": 14.1, "CCSD(T)": 15.8}, {"member": "n = 3", "note": "[Sc(HO₂)₂(H₂O)₄]⁺ + HO₂⁻ ⇌ [Sc(HO₂)₃(H₂O)₃] + H₂O.", "ωB97M-V": 10.5, "PBE0-D3(BJ)": 10.6, "r²SCAN-D4": 11.7, "LC-ωPBE-D3(BJ)": 10.0, "CCSD(T)": 11.1}], "agreement": {"margin": 0.5, "all methods": {"on_each_member's_sign": {"agree": 3, "disagree": 0}, "on_each_pair's_order": {"agree": 3, "disagree": 0}}, "PBE0-D3(BJ) against ωB97M-V": {"on_each_member's_sign": {"agree": 3, "disagree": 0}, "on_each_pair's_order": {"agree": 3, "disagree": 0}, "mean_difference": 0.467, "mean_absolute_difference_as_percent_of_the_mean_size": 2.9, "mean_absolute_difference_in_changes_between_members_as_percent_of_their_mean_size": 10.2}, "r²SCAN-D4 against ωB97M-V": {"on_each_member's_sign": {"agree": 3, "disagree": 0}, "on_each_pair's_order": {"agree": 3, "disagree": 0}, "mean_difference": 1.8, "mean_absolute_difference_as_percent_of_the_mean_size": 11.1, "mean_absolute_difference_in_changes_between_members_as_percent_of_their_mean_size": 7.0}, "LC-ωPBE-D3(BJ) against ωB97M-V": {"on_each_member's_sign": {"agree": 3, "disagree": 0}, "on_each_pair's_order": {"agree": 3, "disagree": 0}, "mean_difference": -0.2, "mean_absolute_difference_as_percent_of_the_mean_size": 4.1, "mean_absolute_difference_in_changes_between_members_as_percent_of_their_mean_size": 11.7}, "CCSD(T) against ωB97M-V": {"on_each_member's_sign": {"agree": 3, "disagree": 0}, "on_each_pair's_order": {"agree": 3, "disagree": 0}, "mean_difference": 1.03, "mean_absolute_difference_as_percent_of_the_mean_size": 6.4, "mean_absolute_difference_in_changes_between_members_as_percent_of_their_mean_size": 7.8}}}, {"quantity": "the product's shortest bond from the centre to that ligand, in Å", "methods_and_checks": ["B3LYP-D4 in C-PCM water, with no outer waters. Each species' form was chosen by ωB97M-V, allowing for outer waters, and so needn't be its lowest without them, or in another method."], "members": [{"member": "n = 1", "note": "In [Sc(HO₂)(H₂O)₅]²⁺.", "B3LYP-D4": 1.994}, {"member": "n = 2", "note": "In [Sc(HO₂)₂(H₂O)₄]⁺.", "B3LYP-D4": 2.028}, {"member": "n = 3", "note": "In [Sc(HO₂)₃(H₂O)₃].", "B3LYP-D4": 2.049}]}]}